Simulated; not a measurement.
{"formula": "Cu3Ge", "space_group": "Pmmn", "property": "Seebeck coefficient against doping and temperature", "of": {"carriers": "electrons"}, "method": {"name": "Boltzmann equation at a constant relaxation time, on r²SCAN's bands with spin–orbit coupling", "program": "The DFT code and BoltzTraP2 26.3.1", "known_error": "In our tests on six undoped semimetals at 300 K, it had the wrong sign in four, and missed the measured coefficients by 9 to 177 μV/K. In later tests with the DFT code on ScAs and WSi₂, whose bands overlap by over 1 eV, it had the right signs, and missed their small coefficients by up to 7 μV/K. Our only test on a doped crystal whose bands overlap by over 0.1 eV in r²SCAN was Cu₃SbSe₄, which is really a semiconductor, and there it missed measured coefficients by up to 340 μV/K."}, "notes": ["Each mass is that of one parabolic band with as many electrons and the same conductivity or Seebeck coefficient. Those are of the electrons alone, and count the undoped crystal's own among them.", "The values without an axis are for grains of all orientations side by side.", "While one sign of carrier conducts, the coefficient depends on how the relaxation time changes with energy, and not on its length. The second set of values has scattering in proportion to the density of states, which in doped crystals missed measurements by more, nearly always falling short, and sometimes had the wrong sign. Among undoped semimetals it had the measured sign in CoSi, NbP, NbAs, TaAs and ScAs, but on r²SCAN's bands not in Fe₂VAl.", "Doping only moves the Fermi level in the static crystal's bands, which is crude at 10²¹ per cm³. Phonon drag and polarons are left out, and whether the crystal can be so doped or so heated isn't calculated."], "caution": "Some of these results are doubtful; see the notes after them.", "structure": {"origin_choice": 2, "cell": {"a": 4.173, "b": 5.237, "c": 4.527}, "sites": [["Cu", "2a", 0.25, 0.25, 0.1648], ["Cu", "4e", 0.25, 0.0014, 0.6638], ["Ge", "2b", 0.25, 0.75, 0.1755]], "relaxed_in": "r²SCAN", "starting_structure": "a calculated one from the Materials Project"}, "values": {"seebeck_coefficient_microvolt_per_K": null}, "ground_state": {"method": "r²SCAN", "program": "dft", "energy_above_hull_meV_per_atom": 15, "magnetic_order": "none"}, "notes_on_the_results": {"notes": ["The interpolation misses further points by about 72 meV and puts a band edge 109 meV beyond every calculated level, which is more than our check allows. So the figures are only a guide, and aren't counted as this crystal's values.", "The undoped crystal's own electrons and holes change the coefficient by 10 μV/K or more up to 10²¹ per cm³ at 300 K, up to 10²¹ at 600 K and up to 10²¹ at 900 K, and the second set's often at heavier doping and lower temperature too. Those values hang on the overlap, and on giving electrons and holes the same relaxation time. r²SCAN can close a real gap.", "The bands have an overlap of 3.67 eV, against an overlap of 3.63 eV without spin–orbit coupling. A narrow gap or an overlap can change much with the method, and these results with it.", "Within 0.3 eV of their bottom, the conduction bands have minima at the zone-boundary point k = (0.5, 0.5, 0.5) (one valley). Here k is in the reciprocal axes of the conventional cell. Valleys with a barrier of under 15 meV between them count as one.", "BoltzTraP2 interpolated the bands from 817 k-points that symmetry leaves distinct, and misses further points in and around the overlap by about 72 meV.", "If the real crystal has a gap, even HSE06 may leave it too narrow or closed, since the structure was relaxed without one, which can move the bonds that set it.", "The undoped values hang on the overlap, and the coefficient above all on the assumption that electrons and holes have the same relaxation time.", "The highest power factor is sought among the dopings of 10¹⁷ to 10²¹ per cm³ that give the coefficient the carriers' own sign, and leave the Fermi level within 0.5 eV of the overlap. At 300, 600 and 900 K it is still rising at one of those limits. At 300, 600 and 900 K its coefficient is under 100 μV/K in size, so the carriers' own conduction of heat would leave a poor thermoelectric."]}, "run_times": {"this_property": ["r²SCAN+SOC single point with band energies, 5 runs (8 atoms, 504 k-points): from 20 s (bands at 75 k-points) to 42 s (bands at 260 k-points) on 16 vCPUs (AMD EPYC), summing to 2.5 min.", "BoltzTraP2, band interpolation and Boltzmann transport (8 atoms, 23 bands, 817 irreducible k-points): 44 s on 4 vCPUs (Intel Xeon).", "BoltzTraP2, band interpolation and search for valleys (8 atoms, 23 bands, 817 irreducible k-points): 24 s on 4 vCPUs (Intel Xeon).", "Together these used 44 vCPU-minutes."]}}